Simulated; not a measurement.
{"material": "amorphous Y₂O₃ on Ge", "family": "amorphous oxides melted in DFT on cubic channels", "design": {"channel": "Ge", "host": "Y", "guest": null, "share": 0.5, "nitrogen": 0}, "what": "one periodic stack of amorphous Y₂O₃ and Ge(001), with two interfaces", "formula": "Y48Ge88O88", "method": "A stack is periodic, with two abrupt interfaces on Ge(001), and has no native oxide, interlayer, hydrogen or fixed charge. The insulator has just enough extra anions to take the electrons of the faces' cut bonds. The insulator was first melted and quenched between the faces by the learned potential PET-MAD. It was melted again by Langevin dynamics in r²SCAN (420 eV, Γ point, steps of 3 fs, every mass set to 25 u), for 3.6 ps at 4500 K, and cooled over 8.1 ps. The channel was held as the potential had left it, and its outer three planes were freed below 1100 K. Then r²SCAN relaxed it for up to about eight steps at one k-point, with the channel's inner planes held, and lined up the two sides by the potentials at their atoms. The insulator's edges are medians over 6 cells of the glass alone, which PET-MAD quenched and r²SCAN relaxed. They are from PBE0 with 1/ε∞ of exact exchange, in one snapshot of PET-MAD's zero-point and 300 K vibrations. The channel's edges are HSE06's at r²SCAN's lattice, with the valence edge raised as spin–orbit coupling raises r²SCAN's. The code is our DFT code, but for the channel's lattice and spin–orbit shift and the glass's ε∞, which are VASP's.", "check_against_measurements": {"summary": "This method failed its check, on eight pairs whose measured values were already known, all by internal photoemission in one group. The insulator's conduction edge over the channel's valence edge was 0.46 eV off about its mean miss (root mean square), where 0.35 was asked. The same stacks gave about 0.6 without the DFT melt, and one value for every pair would give 0.22. The edge lay 0.4 eV too low on silicon, on average, with ZrO₂'s 0.9 eV too low, and 0.4 eV too high on Ge and GaAs. Barriers for holes weren't scored. The channel's gap, which the barrier for electrons subtracts, is unchecked, as are the density, the permittivity and the bonds.", "properties": {}}, "caveats": ["The channel's faces keep much of the shape that the potential gave them. In trials, about three quarters of silicon's bonds to the insulator outlasted the DFT melt, and a third of Ge's and GaAs's. A silica-rich glass may melt only in part, as half or more of a silica layer's bonds outlasted it too.", "A stack has a gap if r²SCAN gives it over 0.3 eV at its one k-point. The others are averaged in, and the mean is unsound if they are the majority.", "By our own rule, a cell is partly crystallised if its cations' strongest Bragg peak is over half a perfect crystal's. Glassy ones have 0.15 to 0.4 of it, and some lie between.", "The hybrid's gaps of these glasses can miss those of real films by about 2 eV either way. Silica's is 9.9 eV against a measured 8.9 (Afanas'ev and Stesmans, 2000)."], "this_stack": {"electron_barrier_ev": null, "hole_barrier_ev": null, "r2scan_gap_at_one_k_point_ev": 0.189}, "mean_of_all_stacks": {"electron_barrier_ev": null, "hole_barrier_ev": null, "percent_with_a_gap": 25.0}, "partly_crystallised": false, "strongest_bragg_peak_of_the_cations": 0.324, "mean_atom_of_the_channel_faces": {"bonds_to_insulator_anions": 2.125, "bonds_to_insulator_cations": 0.062, "bonds_along_the_face": 0.0, "share_with_under_four_bonds": 0.062}, "largest_force_left_ev_angstrom": 0.773, "without_the_dft_melt": {"electron_barrier_ev": 2.288, "hole_barrier_ev": 2.558}, "share_of_face_bonds_that_outlasted_the_dft_melt": 0.36, "share_of_insulator_bonds_that_outlasted_it": 0.13, "oxygen_oxygen_bonds": 0, "structure_from_learned_potential": {"lattice_angstrom": [[11.361, 0.0, 0.0], [0.0, 11.361, 0.0], [0.0, 0.0, 32.449]], "sites_fractional": [["Ge", 0.9923, 0.9681, 0.4523], ["Ge", 0.2666, 0.3045, 0.4457], ["Ge", 0.961, 0.4934, 0.4301], ["Ge", 0.2726, 0.7385, 0.4455], ["Ge", 0.4693, 0.9671, 0.4409], ["Ge", 0.7609, 0.2676, 0.4351], ["Ge", 0.5079, 0.4765, 0.4316], ["Ge", 0.7606, 0.7628, 0.4354], ["Ge", 0.1247, 0.3853, 0.3949], ["Ge", 0.3604, 0.129, 0.403], ["Ge", 0.1297, 0.8628, 0.4026], ["Ge", 0.3849, 0.6229, 0.3946], ["Ge", 0.6284, 0.3608, 0.3866], ["Ge", 0.8884, 0.1194, 0.4017], ["Ge", 0.6179, 0.8765, 0.3949], ["Ge", 0.8626, 0.6315, 0.3868], ["Ge", 0.0029, 0.2479, 0.353], ["Ge", 0.2444, 0.9986, 0.3553], ["Ge", 0.0048, 0.7537, 0.3511], ["Ge", 0.2522, 0.5054, 0.3507], ["Ge", 0.4896, 0.2375, 0.3511], ["Ge", 0.7531, 0.0036, 0.3538], ["Ge", 0.5015, 0.7497, 0.35], ["Ge", 0.7444, 0.4979, 0.3468], ["Ge", 0.125, 0.125, 0.3064], ["Ge", 0.375, 0.375, 0.3064], ["Ge", 0.125, 0.625, 0.3064], ["Ge", 0.375, 0.875, 0.3064], ["Ge", 0.625, 0.125, 0.3064], ["Ge", 0.875, 0.375, 0.3064], ["Ge", 0.625, 0.625, 0.3064], ["Ge", 0.875, 0.875, 0.3064], ["Ge", 0.0, 0.0, 0.2626], ["Ge", 0.25, 0.25, 0.2626], ["Ge", 0.0, 0.5, 0.2626], ["Ge", 0.25, 0.75, 0.2626], ["Ge", 0.5, 0.0, 0.2626], ["Ge", 0.75, 0.25, 0.2626], ["Ge", 0.5, 0.5, 0.2626], ["Ge", 0.75, 0.75, 0.2626], ["Ge", 0.125, 0.375, 0.2188], ["Ge", 0.375, 0.125, 0.2188], ["Ge", 0.125, 0.875, 0.2188], ["Ge", 0.375, 0.625, 0.2188], ["Ge", 0.625, 0.375, 0.2188], ["Ge", 0.875, 0.125, 0.2188], ["Ge", 0.625, 0.875, 0.2188], ["Ge", 0.875, 0.625, 0.2188], ["Ge", 0.0, 0.25, 0.1751], ["Ge", 0.25, 0.0, 0.1751], ["Ge", 0.0, 0.75, 0.1751], ["Ge", 0.25, 0.5, 0.1751], ["Ge", 0.5, 0.25, 0.1751], ["Ge", 0.75, 0.0, 0.1751], ["Ge", 0.5, 0.75, 0.1751], ["Ge", 0.75, 0.5, 0.1751], ["Ge", 0.125, 0.125, 0.1313], ["Ge", 0.375, 0.375, 0.1313], ["Ge", 0.125, 0.625, 0.1313], ["Ge", 0.375, 0.875, 0.1313], ["Ge", 0.625, 0.125, 0.1313], ["Ge", 0.875, 0.375, 0.1313], ["Ge", 0.625, 0.625, 0.1313], ["Ge", 0.875, 0.875, 0.1313], ["Ge", 0.0003, 0.0056, 0.0893], ["Ge", 0.2525, 0.2464, 0.0871], ["Ge", 0.9939, 0.5089, 0.0859], ["Ge", 0.2492, 0.7502, 0.0879], ["Ge", 0.5006, 0.0066, 0.087], ["Ge", 0.741, 0.2582, 0.0856], ["Ge", 0.5078, 0.4957, 0.0862], ["Ge", 0.7477, 0.7531, 0.0843], ["Ge", 0.13, 0.3826, 0.0477], ["Ge", 0.3866, 0.134, 0.0407], ["Ge", 0.1265, 0.8835, 0.0469], ["Ge", 0.3894, 0.6342, 0.0469], ["Ge", 0.6377, 0.3928, 0.0344], ["Ge", 0.8774, 0.1348, 0.0475], ["Ge", 0.6297, 0.894, 0.0418], ["Ge", 0.8719, 0.633, 0.0364], ["Ge", 0.9936, 0.2702, 0.0048], ["Ge", 0.2805, 0.9761, 0.0036], ["Ge", 0.9815, 0.7986, 0.9988], ["Ge", 0.2647, 0.5036, 0.0074], ["Ge", 0.4788, 0.2843, 0.9901], ["Ge", 0.7713, 0.0122, 0.999], ["Ge", 0.4986, 0.771, 0.0009], ["Ge", 0.7879, 0.5021, 0.9772], ["O", 0.0181, 0.9563, 0.5071], ["O", 0.9732, 0.5763, 0.476], ["O", 0.7153, 0.2873, 0.866], ["O", 0.6949, 0.4332, 0.9383], ["O", 0.7109, 0.8732, 0.847], ["O", 0.2349, 0.6489, 0.4866], ["Y", 0.8495, 0.7557, 0.6913], ["O", 0.0957, 0.1887, 0.5659], ["O", 0.9378, 0.3901, 0.8905], ["O", 0.1495, 0.4192, 0.8146], ["O", 0.8689, 0.9002, 0.9778], ["Y", 0.5287, 0.5571, 0.9196], ["O", 0.5919, 0.5171, 0.4748], ["O", 0.2932, 0.6673, 0.6436], ["O", 0.152, 0.718, 0.7879], ["O", 0.6495, 0.5054, 0.5625], ["O", 0.7409, 0.4888, 0.8036], ["O", 0.2257, 0.0391, 0.9586], ["O", 0.7298, 0.1838, 0.5658], ["Y", 0.3611, 0.7329, 0.7812], ["O", 0.1735, 0.9775, 0.6264], ["Y", 0.6745, 0.6869, 0.5966], ["O", 0.9048, 0.3823, 0.9766], ["O", 0.7437, 0.2519, 0.7228], ["O", 0.4784, 0.6924, 0.5576], ["O", 0.915, 0.8408, 0.8012], ["O", 0.1781, 0.3862, 0.9057], ["O", 0.7253, 0.0838, 0.7979], ["O", 0.4596, 0.4313, 0.8704], ["Y", 0.1953, 0.3358, 0.6723], ["Y", 0.769, 0.7154, 0.7948], ["O", 0.7249, 0.8272, 0.7403], ["Y", 0.2757, 0.28, 0.5581], ["O", 0.0466, 0.2005, 0.9598], ["Y", 0.825, 0.2452, 0.9211], ["Y", 0.5658, 0.9576, 0.8111], ["O", 0.9301, 0.8886, 0.8874], ["Y", 0.6288, 0.3449, 0.6038], ["O", 0.3679, 0.9226, 0.7929], ["O", 0.75, 0.8696, 0.5735], ["Y", 0.7856, 0.5193, 0.5102], ["Y", 0.1641, 0.007, 0.5594], ["O", 0.9251, 0.6538, 0.7448], ["O", 0.8632, 0.8732, 0.4555], ["Y", 0.0415, 0.5158, 0.9288], ["O", 0.188, 0.8874, 0.8821], ["Y", 0.2673, 0.0284, 0.8388], ["O", 0.6817, 0.2304, 0.4782], ["Y", 0.7866, 0.4948, 0.8702], ["O", 0.5409, 0.3106, 0.7983], ["Y", 0.4436, 0.5882, 0.6796], ["O", 0.0793, 0.9999, 0.8091], ["Y", 0.2739, 0.6661, 0.5781], ["O", 0.3342, 0.0941, 0.5525], ["O", 0.4616, 0.0766, 0.8503], ["O", 0.1845, 0.9817, 0.7215], ["Y", 0.4482, 0.881, 0.5386], ["O", 0.5804, 0.7079, 0.9609], ["O", 0.2034, 0.4551, 0.7271], ["O", 0.0902, 0.6183, 0.57], ["O", 0.8171, 0.3682, 0.6192], ["O", 0.936, 0.1323, 0.884], ["O", 0.7414, 0.1046, 0.9576], ["Y", 0.7458, 0.0411, 0.7301], ["O", 0.5495, 0.0142, 0.743], ["Y", 0.2752, 0.5117, 0.864], ["O", 0.2932, 0.4813, 0.552], ["Y", 0.2435, 0.7557, 0.9292], ["Y", 0.5568, 0.8545, 0.6996], ["O", 0.0343, 0.4136, 0.6492], ["O", 0.8213, 0.645, 0.6401], ["O", 0.0666, 0.2111, 0.6971], ["Y", 0.0605, 0.2825, 0.8557], ["Y", 0.2476, 0.2338, 0.9386], ["O", 0.2548, 0.1755, 0.7866], ["Y", 0.0472, 0.8618, 0.7546], ["O", 0.3849, 0.7534, 0.7165], ["O", 0.3974, 0.39, 0.4592], ["O", 0.0709, 0.8119, 0.9551], ["O", 0.5397, 0.0097, 0.5801], ["Y", 0.0703, 0.1451, 0.763], ["O", 0.3536, 0.3922, 0.9802], ["Y", 0.9158, 0.2482, 0.5735], ["Y", 0.5442, 0.5156, 0.8044], ["Y", 0.4785, 0.5034, 0.5302], ["O", 0.1834, 0.5853, 0.9713], ["O", 0.9439, 0.2437, 0.7998], ["O", 0.8799, 0.6611, 0.8551], ["Y", 0.7123, 0.0334, 0.6121], ["O", 0.7401, 0.7079, 0.4854], ["O", 0.9373, 0.0237, 0.732], ["Y", 0.8723, 0.0049, 0.8344], ["O", 0.4022, 0.9674, 0.6732], ["Y", 0.7749, 0.7712, 0.8995], ["O", 0.4877, 0.3113, 0.5528], ["O", 0.2748, 0.8475, 0.5579], ["Y", 0.4118, 0.0997, 0.6236], ["O", 0.8939, 0.1325, 0.6352], ["O", 0.4572, 0.2315, 0.9388], ["O", 0.8577, 0.5993, 0.9387], ["Y", 0.8651, 0.8111, 0.5265], ["O", 0.0299, 0.8317, 0.6846], ["O", 0.3686, 0.2461, 0.7139], ["Y", 0.0571, 0.0067, 0.9195], ["O", 0.1915, 0.318, 0.4925], ["O", 0.3754, 0.8519, 0.465], ["O", 0.5813, 0.1834, 0.6444], ["Y", 0.8932, 0.2956, 0.6743], ["Y", 0.5262, 0.2505, 0.8663], ["O", 0.351, 0.5471, 0.8031], ["O", 0.576, 0.7083, 0.6566], ["O", 0.5377, 0.4343, 0.6534], ["Y", 0.1144, 0.5077, 0.5167], ["Y", 0.9432, 0.5364, 0.6043], ["O", 0.9418, 0.4209, 0.5447], ["Y", 0.0447, 0.7741, 0.8498], ["O", 0.3682, 0.8526, 0.9803], ["O", 0.4827, 0.4723, 0.7367], ["O", 0.3702, 0.6435, 0.9021], ["Y", 0.5499, 0.3098, 0.7036], ["O", 0.1843, 0.149, 0.8841], ["O", 0.5534, 0.714, 0.7925], ["O", 0.3015, 0.259, 0.624], ["O", 0.6478, 0.6253, 0.8765], ["O", 0.8403, 0.6473, 0.5558], ["Y", 0.0808, 0.5466, 0.7673], ["Y", 0.0337, 0.0297, 0.6689], ["Y", 0.358, 0.0598, 0.7376], ["Y", 0.3242, 0.3646, 0.7698], ["O", 0.8498, 0.3932, 0.4522], ["O", 0.13, 0.6341, 0.8868], ["Y", 0.5746, 0.1564, 0.5267], ["Y", 0.7471, 0.2835, 0.7944], ["O", 0.7241, 0.9387, 0.6703], ["Y", 0.248, 0.8421, 0.6707], ["O", 0.5334, 0.9993, 0.4888]]}, "structure_after_r2scan_melt": {"lattice_angstrom": [[11.361, 0.0, 0.0], [0.0, 11.361, 0.0], [0.0, 0.0, 32.449]], "sites_fractional": [["Ge", 0.9699, 0.9842, 0.4484], ["Ge", 0.2545, 0.3039, 0.4535], ["Ge", 0.9765, 0.4881, 0.4406], ["Ge", 0.2737, 0.7404, 0.4413], ["Ge", 0.4987, 0.965, 0.4347], ["Ge", 0.7642, 0.2696, 0.4388], ["Ge", 0.5096, 0.4783, 0.4399], ["Ge", 0.7664, 0.7726, 0.4384], ["Ge", 0.1217, 0.3773, 0.397], ["Ge", 0.3783, 0.112, 0.4], ["Ge", 0.1222, 0.8708, 0.4051], ["Ge", 0.3846, 0.6147, 0.3962], ["Ge", 0.6325, 0.3688, 0.3922], ["Ge", 0.8762, 0.1226, 0.3992], ["Ge", 0.6368, 0.8732, 0.3904], ["Ge", 0.8737, 0.6284, 0.3964], ["Ge", 0.9996, 0.244, 0.352], ["Ge", 0.2458, 0.9925, 0.355], ["Ge", 0.0003, 0.7526, 0.3528], ["Ge", 0.2504, 0.4996, 0.3509], ["Ge", 0.4932, 0.2475, 0.3517], ["Ge", 0.7534, 0.0085, 0.3495], ["Ge", 0.5004, 0.7481, 0.3503], ["Ge", 0.7542, 0.5042, 0.3508], ["Ge", 0.125, 0.125, 0.3064], ["Ge", 0.375, 0.375, 0.3064], ["Ge", 0.125, 0.625, 0.3064], ["Ge", 0.375, 0.875, 0.3064], ["Ge", 0.625, 0.125, 0.3064], ["Ge", 0.875, 0.375, 0.3064], ["Ge", 0.625, 0.625, 0.3064], ["Ge", 0.875, 0.875, 0.3064], ["Ge", 0.0, 0.0, 0.2626], ["Ge", 0.25, 0.25, 0.2626], ["Ge", 0.0, 0.5, 0.2626], ["Ge", 0.25, 0.75, 0.2626], ["Ge", 0.5, 0.0, 0.2626], ["Ge", 0.75, 0.25, 0.2626], ["Ge", 0.5, 0.5, 0.2626], ["Ge", 0.75, 0.75, 0.2626], ["Ge", 0.125, 0.375, 0.2188], ["Ge", 0.375, 0.125, 0.2188], ["Ge", 0.125, 0.875, 0.2188], ["Ge", 0.375, 0.625, 0.2188], ["Ge", 0.625, 0.375, 0.2188], ["Ge", 0.875, 0.125, 0.2188], ["Ge", 0.625, 0.875, 0.2188], ["Ge", 0.875, 0.625, 0.2188], ["Ge", 0.0, 0.25, 0.1751], ["Ge", 0.25, 0.0, 0.1751], ["Ge", 0.0, 0.75, 0.1751], ["Ge", 0.25, 0.5, 0.1751], ["Ge", 0.5, 0.25, 0.1751], ["Ge", 0.75, 0.0, 0.1751], ["Ge", 0.5, 0.75, 0.1751], ["Ge", 0.75, 0.5, 0.1751], ["Ge", 0.125, 0.125, 0.1313], ["Ge", 0.375, 0.375, 0.1313], ["Ge", 0.125, 0.625, 0.1313], ["Ge", 0.375, 0.875, 0.1313], ["Ge", 0.625, 0.125, 0.1313], ["Ge", 0.875, 0.375, 0.1313], ["Ge", 0.625, 0.625, 0.1313], ["Ge", 0.875, 0.875, 0.1313], ["Ge", 0.9976, 0.0106, 0.0875], ["Ge", 0.2475, 0.2477, 0.0843], ["Ge", 0.9876, 0.5052, 0.0835], ["Ge", 0.2499, 0.7472, 0.0856], ["Ge", 0.5016, 0.0018, 0.0852], ["Ge", 0.7451, 0.2551, 0.0887], ["Ge", 0.5033, 0.4998, 0.0836], ["Ge", 0.7506, 0.7473, 0.0844], ["Ge", 0.1244, 0.3832, 0.0397], ["Ge", 0.3738, 0.1197, 0.0375], ["Ge", 0.1221, 0.8822, 0.0447], ["Ge", 0.3914, 0.6308, 0.04], ["Ge", 0.6256, 0.3705, 0.0371], ["Ge", 0.872, 0.144, 0.0449], ["Ge", 0.6381, 0.894, 0.0416], ["Ge", 0.8513, 0.6154, 0.0298], ["Ge", 0.9802, 0.2737, 0.995], ["Ge", 0.2701, 0.9696, 0.9961], ["Ge", 0.971, 0.812, 0.9961], ["Ge", 0.2772, 0.4907, 0.9991], ["Ge", 0.4843, 0.2674, 0.9921], ["Ge", 0.7503, 0.0367, 0.9958], ["Ge", 0.5068, 0.7799, 0.9958], ["Ge", 0.7446, 0.47, 0.9823], ["O", 0.926, 0.2235, 0.6903], ["O", 0.9781, 0.0564, 0.4974], ["O", 0.8722, 0.3747, 0.9666], ["O", 0.3829, 0.3851, 0.9736], ["O", 0.5296, 0.9093, 0.7908], ["O", 0.4511, 0.206, 0.5455], ["Y", 0.4451, 0.8657, 0.6126], ["O", 0.9987, 0.094, 0.605], ["O", 0.2116, 0.5683, 0.9567], ["O", 0.8093, 0.6061, 0.8203], ["O", 0.0435, 0.8129, 0.945], ["Y", 0.4612, 0.3977, 0.9023], ["O", 0.3547, 0.2802, 0.6251], ["O", 0.2084, 0.0647, 0.5577], ["O", 0.7982, 0.5845, 0.5638], ["O", 0.5899, 0.7442, 0.5652], ["O", 0.7278, 0.9739, 0.6874], ["O", 0.2199, 0.0069, 0.9458], ["O", 0.8952, 0.3183, 0.5504], ["Y", 0.0012, 0.8214, 0.7526], ["O", 0.1006, 0.8002, 0.5841], ["Y", 0.7431, 0.4325, 0.526], ["O", 0.6763, 0.4834, 0.9299], ["O", 0.3215, 0.5048, 0.5668], ["O", 0.3776, 0.8707, 0.5488], ["O", 0.0347, 0.0097, 0.7353], ["O", 0.0051, 0.4898, 0.881], ["O", 0.2339, 0.933, 0.7852], ["O", 0.2149, 0.1701, 0.6864], ["Y", 0.9179, 0.2567, 0.6243], ["Y", 0.3641, 0.8011, 0.7763], ["O", 0.5229, 0.5064, 0.6642], ["Y", 0.0434, 0.9683, 0.5594], ["O", 0.9698, 0.8842, 0.8227], ["Y", 0.7876, 0.9922, 0.8257], ["Y", 0.4464, 0.5048, 0.787], ["O", 0.1682, 0.2016, 0.7781], ["Y", 0.2292, 0.461, 0.6281], ["O", 0.1024, 0.6009, 0.6606], ["O", 0.2986, 0.6884, 0.4925], ["Y", 0.4279, 0.392, 0.5305], ["Y", 0.7378, 0.9872, 0.6195], ["O", 0.8283, 0.0133, 0.8968], ["O", 0.9036, 0.6909, 0.7163], ["Y", 0.0208, 0.6056, 0.9391], ["O", 0.5131, 0.3721, 0.8364], ["Y", 0.2753, 0.7448, 0.9222], ["O", 0.7174, 0.2409, 0.4904], ["Y", 0.8141, 0.485, 0.8774], ["O", 0.1423, 0.6773, 0.8821], ["Y", 0.6329, 0.5788, 0.6104], ["O", 0.0381, 0.1902, 0.9544], ["Y", 0.9349, 0.6087, 0.6231], ["O", 0.8273, 0.7731, 0.6254], ["O", 0.3575, 0.1266, 0.8514], ["O", 0.4004, 0.1258, 0.7417], ["Y", 0.2342, 0.677, 0.5571], ["O", 0.8837, 0.9531, 0.9762], ["O", 0.3994, 0.8298, 0.88], ["O", 0.3034, 0.1504, 0.4502], ["O", 0.6033, 0.4096, 0.5703], ["O", 0.0281, 0.4454, 0.7409], ["O", 0.8211, 0.7515, 0.9912], ["Y", 0.5534, 0.0114, 0.7318], ["O", 0.6271, 0.6695, 0.7332], ["Y", 0.1988, 0.4935, 0.862], ["O", 0.8725, 0.8641, 0.4649], ["Y", 0.5313, 0.697, 0.8822], ["Y", 0.4836, 0.9858, 0.8496], ["O", 0.0908, 0.5524, 0.5782], ["O", 0.5818, 0.7572, 0.6495], ["O", 0.5746, 0.2483, 0.6722], ["Y", 0.0827, 0.0515, 0.8081], ["Y", 0.7128, 0.1753, 0.9081], ["O", 0.419, 0.8697, 0.7155], ["Y", 0.8506, 0.0856, 0.7316], ["O", 0.1647, 0.7877, 0.7167], ["O", 0.5549, 0.0229, 0.6116], ["O", 0.0993, 0.0893, 0.8739], ["O", 0.5308, 0.9763, 0.4886], ["Y", 0.0914, 0.2775, 0.7228], ["O", 0.5031, 0.671, 0.8153], ["Y", 0.1717, 0.791, 0.6482], ["Y", 0.463, 0.6712, 0.6919], ["Y", 0.208, 0.1466, 0.6191], ["O", 0.3486, 0.6286, 0.7458], ["O", 0.8255, 0.953, 0.5591], ["O", 0.5788, 0.7652, 0.9471], ["Y", 0.4909, 0.7793, 0.5065], ["O", 0.6837, 0.7386, 0.4838], ["O", 0.7891, 0.8739, 0.7644], ["Y", 0.6711, 0.7449, 0.7938], ["O", 0.2463, 0.4189, 0.6968], ["Y", 0.7645, 0.8297, 0.9277], ["O", 0.3969, 0.3768, 0.4584], ["O", 0.2227, 0.3204, 0.5061], ["Y", 0.2413, 0.001, 0.7175], ["O", 0.7509, 0.169, 0.5978], ["O", 0.5418, 0.2384, 0.9407], ["O", 0.0009, 0.6442, 0.0058], ["Y", 0.7712, 0.7675, 0.5468], ["O", 0.6737, 0.8259, 0.8617], ["O", 0.6778, 0.1207, 0.7649], ["Y", 0.0114, 0.0162, 0.927], ["O", 0.0964, 0.3257, 0.61], ["O", 0.3921, 0.8512, 0.4478], ["O", 0.7848, 0.5001, 0.6501], ["Y", 0.6484, 0.4017, 0.7011], ["Y", 0.2434, 0.1643, 0.9035], ["O", 0.0502, 0.651, 0.7867], ["O", 0.3264, 0.7029, 0.6263], ["O", 0.3857, 0.5765, 0.8952], ["Y", 0.0726, 0.3993, 0.5403], ["Y", 0.5496, 0.2207, 0.6057], ["O", 0.7467, 0.402, 0.7606], ["Y", 0.9786, 0.7079, 0.8459], ["O", 0.3644, 0.8476, 0.9785], ["O", 0.2794, 0.3453, 0.8909], ["O", 0.7612, 0.3091, 0.8645], ["Y", 0.16, 0.5795, 0.7272], ["O", 0.2802, 0.4374, 0.8045], ["O", 0.8984, 0.1183, 0.7963], ["O", 0.4945, 0.3567, 0.7477], ["O", 0.6343, 0.102, 0.854], ["O", 0.5651, 0.5031, 0.4914], ["Y", 0.8816, 0.5411, 0.7591], ["Y", 0.387, 0.2831, 0.6931], ["Y", 0.3638, 0.0622, 0.5194], ["Y", 0.3453, 0.2448, 0.7972], ["O", 0.8541, 0.3933, 0.4564], ["O", 0.2675, 0.9576, 0.645], ["Y", 0.8262, 0.1411, 0.533], ["Y", 0.668, 0.2773, 0.8046], ["O", 0.8649, 0.6771, 0.9051], ["Y", 0.7474, 0.7743, 0.6908], ["O", 0.0267, 0.5197, 0.4899]]}, "structure_after_r2scan": {"lattice_angstrom": [[11.361, 0.0, 0.0], [0.0, 11.361, 0.0], [0.0, 0.0, 32.449]], "sites_fractional": [["Ge", 0.9489, 0.9773, 0.4485], ["Ge", 0.2349, 0.2944, 0.4538], ["Ge", 0.979, 0.488, 0.4429], ["Ge", 0.2665, 0.7496, 0.4384], ["Ge", 0.4952, 0.9667, 0.4354], ["Ge", 0.7646, 0.2765, 0.4384], ["Ge", 0.486, 0.4728, 0.4426], ["Ge", 0.7493, 0.7614, 0.4387], ["Ge", 0.1156, 0.3769, 0.3969], ["Ge", 0.3744, 0.1088, 0.3985], ["Ge", 0.1129, 0.8749, 0.4043], ["Ge", 0.3794, 0.6162, 0.3959], ["Ge", 0.6226, 0.3757, 0.3944], ["Ge", 0.87, 0.1225, 0.3981], ["Ge", 0.6293, 0.8683, 0.3899], ["Ge", 0.8691, 0.6234, 0.3978], ["Ge", 0.9971, 0.2438, 0.3518], ["Ge", 0.2404, 0.9919, 0.3529], ["Ge", 0.998, 0.7496, 0.3535], ["Ge", 0.2482, 0.4969, 0.3513], ["Ge", 0.4942, 0.2455, 0.3525], ["Ge", 0.7497, 0.0031, 0.3495], ["Ge", 0.497, 0.7435, 0.3493], ["Ge", 0.7475, 0.5001, 0.3507], ["Ge", 0.125, 0.125, 0.3064], ["Ge", 0.375, 0.375, 0.3064], ["Ge", 0.125, 0.625, 0.3064], ["Ge", 0.375, 0.875, 0.3064], ["Ge", 0.625, 0.125, 0.3064], ["Ge", 0.875, 0.375, 0.3064], ["Ge", 0.625, 0.625, 0.3064], ["Ge", 0.875, 0.875, 0.3064], ["Ge", 0.0, 0.0, 0.2626], ["Ge", 0.25, 0.25, 0.2626], ["Ge", 0.0, 0.5, 0.2626], ["Ge", 0.25, 0.75, 0.2626], ["Ge", 0.5, 0.0, 0.2626], ["Ge", 0.75, 0.25, 0.2626], ["Ge", 0.5, 0.5, 0.2626], ["Ge", 0.75, 0.75, 0.2626], ["Ge", 0.125, 0.375, 0.2188], ["Ge", 0.375, 0.125, 0.2188], ["Ge", 0.125, 0.875, 0.2188], ["Ge", 0.375, 0.625, 0.2188], ["Ge", 0.625, 0.375, 0.2188], ["Ge", 0.875, 0.125, 0.2188], ["Ge", 0.625, 0.875, 0.2188], ["Ge", 0.875, 0.625, 0.2188], ["Ge", 0.0, 0.25, 0.1751], ["Ge", 0.25, 0.0, 0.1751], ["Ge", 0.0, 0.75, 0.1751], ["Ge", 0.25, 0.5, 0.1751], ["Ge", 0.5, 0.25, 0.1751], ["Ge", 0.75, 0.0, 0.1751], ["Ge", 0.5, 0.75, 0.1751], ["Ge", 0.75, 0.5, 0.1751], ["Ge", 0.125, 0.125, 0.1313], ["Ge", 0.375, 0.375, 0.1313], ["Ge", 0.125, 0.625, 0.1313], ["Ge", 0.375, 0.875, 0.1313], ["Ge", 0.625, 0.125, 0.1313], ["Ge", 0.875, 0.375, 0.1313], ["Ge", 0.625, 0.625, 0.1313], ["Ge", 0.875, 0.875, 0.1313], ["Ge", 0.9957, 0.0089, 0.0896], ["Ge", 0.2519, 0.2482, 0.0834], ["Ge", 0.0045, 0.4933, 0.0863], ["Ge", 0.2496, 0.7485, 0.0853], ["Ge", 0.5037, 0.0012, 0.0852], ["Ge", 0.7446, 0.2569, 0.0878], ["Ge", 0.5009, 0.502, 0.0852], ["Ge", 0.7571, 0.7433, 0.0839], ["Ge", 0.1335, 0.3794, 0.0379], ["Ge", 0.3855, 0.1314, 0.0372], ["Ge", 0.1209, 0.8882, 0.0467], ["Ge", 0.3851, 0.6315, 0.0397], ["Ge", 0.6283, 0.38, 0.0397], ["Ge", 0.8729, 0.1356, 0.047], ["Ge", 0.6431, 0.8882, 0.0425], ["Ge", 0.8832, 0.6052, 0.037], ["Ge", 0.989, 0.2565, 0.9983], ["Ge", 0.2699, 0.9786, 0.9991], ["Ge", 0.9704, 0.8137, 0.9991], ["Ge", 0.2731, 0.5, 0.9932], ["Ge", 0.4885, 0.2847, 0.9913], ["Ge", 0.7493, 0.0335, 0.9981], ["Ge", 0.5028, 0.7778, 0.9984], ["Ge", 0.7753, 0.4645, 0.9904], ["O", 0.8903, 0.2157, 0.6881], ["O", 0.9433, 0.0534, 0.4973], ["O", 0.8761, 0.3472, 0.9735], ["O", 0.3875, 0.3986, 0.9739], ["O", 0.5051, 0.9194, 0.7909], ["O", 0.4301, 0.1929, 0.5441], ["Y", 0.4049, 0.8592, 0.6134], ["O", 0.9846, 0.0581, 0.6089], ["O", 0.209, 0.5792, 0.9502], ["O", 0.7928, 0.6137, 0.8198], ["O", 0.0534, 0.8169, 0.9494], ["Y", 0.4469, 0.352, 0.8887], ["O", 0.3248, 0.2754, 0.6199], ["O", 0.1781, 0.0533, 0.5509], ["O", 0.7678, 0.5602, 0.5655], ["O", 0.572, 0.736, 0.5645], ["O", 0.7095, 0.9579, 0.6862], ["O", 0.2197, 0.9963, 0.9461], ["O", 0.8524, 0.2862, 0.5515], ["Y", 0.9737, 0.8245, 0.7504], ["O", 0.0714, 0.7799, 0.5729], ["Y", 0.7025, 0.4125, 0.529], ["O", 0.7459, 0.5183, 0.9407], ["O", 0.277, 0.5053, 0.5648], ["O", 0.3703, 0.8821, 0.548], ["O", 0.007, 0.0156, 0.7363], ["O", 0.9994, 0.5067, 0.8842], ["O", 0.2043, 0.9331, 0.7825], ["O", 0.1831, 0.1617, 0.6823], ["Y", 0.8889, 0.2142, 0.6212], ["Y", 0.3417, 0.8047, 0.7795], ["O", 0.4845, 0.5083, 0.6637], ["Y", 0.015, 0.9563, 0.555], ["O", 0.9602, 0.8854, 0.8213], ["Y", 0.7878, 0.9785, 0.8305], ["Y", 0.4245, 0.506, 0.7914], ["O", 0.1558, 0.208, 0.7756], ["Y", 0.1825, 0.4504, 0.6236], ["O", 0.0676, 0.5942, 0.6549], ["O", 0.2811, 0.6924, 0.4897], ["Y", 0.3919, 0.3793, 0.5349], ["Y", 0.6958, 0.951, 0.6183], ["O", 0.823, 0.0065, 0.9003], ["O", 0.8754, 0.686, 0.7141], ["Y", 0.0001, 0.6235, 0.9405], ["O", 0.5103, 0.3431, 0.8255], ["Y", 0.2419, 0.7933, 0.9264], ["O", 0.6934, 0.2402, 0.4857], ["Y", 0.8114, 0.5002, 0.8773], ["O", 0.1476, 0.6955, 0.8801], ["Y", 0.592, 0.5751, 0.6129], ["O", 0.0444, 0.177, 0.9554], ["Y", 0.8907, 0.5877, 0.6237], ["O", 0.7939, 0.7563, 0.6212], ["O", 0.3664, 0.1449, 0.8566], ["O", 0.3717, 0.123, 0.7355], ["Y", 0.1561, 0.634, 0.5395], ["O", 0.8803, 0.9463, 0.9783], ["O", 0.3792, 0.8461, 0.8831], ["O", 0.2934, 0.1466, 0.4475], ["O", 0.5629, 0.3955, 0.5739], ["O", 0.0005, 0.4412, 0.7395], ["O", 0.8433, 0.731, 0.9823], ["Y", 0.5248, 0.0134, 0.7282], ["O", 0.5989, 0.6671, 0.735], ["Y", 0.2046, 0.4985, 0.8752], ["O", 0.8546, 0.8557, 0.4647], ["Y", 0.5003, 0.7027, 0.8834], ["Y", 0.4852, 0.989, 0.8517], ["O", 0.0337, 0.5183, 0.5764], ["O", 0.5528, 0.7556, 0.6493], ["O", 0.5413, 0.2495, 0.6713], ["Y", 0.0632, 0.0593, 0.8041], ["Y", 0.7169, 0.1784, 0.9098], ["O", 0.3869, 0.8663, 0.7175], ["Y", 0.8179, 0.0771, 0.7299], ["O", 0.1231, 0.7962, 0.7078], ["O", 0.5159, 0.0126, 0.6192], ["O", 0.0862, 0.0776, 0.872], ["O", 0.5312, 0.9766, 0.4884], ["Y", 0.0611, 0.271, 0.7198], ["O", 0.4783, 0.6815, 0.8167], ["Y", 0.1351, 0.7799, 0.6415], ["Y", 0.4234, 0.6711, 0.6924], ["Y", 0.1831, 0.131, 0.6149], ["O", 0.3128, 0.6281, 0.749], ["O", 0.7966, 0.932, 0.5561], ["O", 0.5684, 0.7556, 0.9485], ["Y", 0.4713, 0.7758, 0.5081], ["O", 0.6653, 0.7239, 0.4829], ["O", 0.7694, 0.8801, 0.7673], ["Y", 0.6491, 0.748, 0.7947], ["O", 0.1993, 0.4093, 0.6913], ["Y", 0.7533, 0.8242, 0.9292], ["O", 0.3707, 0.3741, 0.4611], ["O", 0.1929, 0.3017, 0.5058], ["Y", 0.2144, 0.9895, 0.7139], ["O", 0.7166, 0.137, 0.5957], ["O", 0.5455, 0.248, 0.9402], ["O", 0.0222, 0.6475, 0.0107], ["Y", 0.7519, 0.746, 0.5458], ["O", 0.6456, 0.8346, 0.8632], ["O", 0.647, 0.1332, 0.757], ["Y", 0.001, 0.0076, 0.9269], ["O", 0.0655, 0.2967, 0.604], ["O", 0.3757, 0.8642, 0.4501], ["O", 0.7339, 0.5161, 0.6561], ["Y", 0.6088, 0.4037, 0.7019], ["Y", 0.2259, 0.1561, 0.9034], ["O", 0.0273, 0.6556, 0.7802], ["O", 0.3033, 0.7001, 0.6376], ["O", 0.407, 0.537, 0.885], ["Y", 0.0264, 0.3621, 0.5388], ["Y", 0.5211, 0.206, 0.6066], ["O", 0.7175, 0.4032, 0.7595], ["Y", 0.9868, 0.7073, 0.8425], ["O", 0.3635, 0.8532, 0.983], ["O", 0.261, 0.3366, 0.903], ["O", 0.7508, 0.3222, 0.8694], ["Y", 0.1272, 0.5784, 0.7227], ["O", 0.2754, 0.4225, 0.8181], ["O", 0.8633, 0.1266, 0.7985], ["O", 0.4366, 0.3725, 0.743], ["O", 0.6389, 0.104, 0.8554], ["O", 0.538, 0.4895, 0.4943], ["Y", 0.8545, 0.5395, 0.7579], ["Y", 0.3504, 0.2793, 0.6894], ["Y", 0.3404, 0.0517, 0.5164], ["Y", 0.3385, 0.2424, 0.7924], ["O", 0.8662, 0.3848, 0.463], ["O", 0.239, 0.9482, 0.6404], ["Y", 0.7701, 0.1115, 0.5294], ["Y", 0.6831, 0.2627, 0.805], ["O", 0.8691, 0.7066, 0.8977], ["Y", 0.715, 0.7572, 0.6897], ["O", 0.0418, 0.5266, 0.491]]}, "definitions": "The barrier for holes is the channel's valence edge less the insulator's, and that for electrons is the insulator's conduction edge less the channel's. By our own rule, the glass's valence edge passes over one filled level for every 20 anions, which in oxides usually puts it 0.2 to 0.7 eV under the highest, and with nitrogen can put it further. Its conduction edge passes over up to as many empty levels that are spread over fewer than ten atoms.", "notes_on_the_results": {"why_null": "Most of this design's stacks have no gap, so charge can cross their interfaces and pin the line-up. The mean barriers are left null, as are those of each stack with no gap."}, "run_times": ["r²SCAN and HSE06 on the channel's crystal in our DFT code (8 atoms): 44 s on 16 vCPUs (Intel Xeon).", "melt, quench and vibrations of the glass with PET-MAD, 6 runs (100 atoms): 794 to 1,457 s each on 4 vCPUs (AMD EPYC, Intel Xeon).", "r²SCAN relaxation of the glass in our DFT code, 6 runs (100 atoms): 71 to 793 s each on 16 vCPUs (AMD EPYC, Intel Xeon).", "levels of the glass in our DFT code, once with HSE06 and twice with dielectric-dependent PBE0, 6 runs (100 atoms): 268 to 374 s each on 16 vCPUs (AMD EPYC, Intel Xeon).", "melt and quench of the insulator on the channel with PET-MAD, 4 runs (224 atoms): 803 to 1,060 s each on 16 vCPUs (AMD EPYC, Intel Xeon).", "r²SCAN dynamics of the stack in our DFT code, 156 runs (224 atoms): 755 to 3,914 s each on 16 vCPUs (AMD EPYC, Intel Xeon).", "r²SCAN relaxation of the stack in our DFT code, 8 runs (224 atoms): 244 to 1,636 s each on 16 vCPUs (AMD EPYC, Intel Xeon)."]}